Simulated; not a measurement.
{"formula": "SrSnS2", "space_group": "Cm", "property": "Seebeck coefficient against doping and temperature", "of": {"carriers": "holes"}, "method": {"name": "Boltzmann equation at a constant relaxation time, on r²SCAN's bands with spin–orbit coupling and without rVV10", "program": "The DFT code and BoltzTraP2 26.3.1", "known_error": "In our tests on 18 doped crystals with gaps under 1 eV in r²SCAN, it missed 76 measured coefficients by 24 μV/K in the median, and nine in ten by under 100."}, "notes": ["Each mass is that of one parabolic band with as many holes and the same conductivity or Seebeck coefficient. Those are of the holes alone, and count the undoped crystal's own among them.", "The values without an axis are for grains of all orientations side by side. In so low a symmetry the axes are the conductivity's principal ones, which are found anew at each doping and temperature.", "While one sign of carrier conducts, the coefficient depends on how the relaxation time changes with energy, and not on its length. The second set of values has scattering in proportion to the density of states, which in doped crystals missed measurements by more, nearly always falling short, and sometimes had the wrong sign.", "Doping only moves the Fermi level in the static crystal's bands, which is crude at 10²¹ per cm³. Phonon drag and polarons are left out, and whether the crystal can be so doped or so heated isn't calculated."], "caution": "Some of these results are doubtful; see the notes after them.", "structure": {"cell": {"a": 5.958, "b": 5.909, "c": 5.965, "beta": 95.07}, "sites": [["Sr", "2a", 0, 0, 0], ["Sn", "2a", 0.517, 0, 0.4958], ["S", "2a", 0.0749, 0, 0.5029], ["S", "2a", 0.5035, 0, 0.06]], "relaxed_in": "r²SCAN+rVV10", "starting_structure": "a calculated one from the Alexandria database"}, "values": {"net_doping_per_cm3": [1e+18, 1e+19, 1e+20, 1e+21], "seebeck_coefficient_microvolt_per_K": {"300 K": [356, 165, 53, null], "600 K": [445, 254, 110, null], "900 K": [284, 322, 167, 87]}, "seebeck_coefficient_with_scattering_by_density_of_states_microvolt_per_K": {"300 K": [318, 124, 12, null], "600 K": [385, 191, 36, null], "900 K": [271, 238, 69, 11]}, "seebeck_coefficient_by_axis_microvolt_per_K": {"best conducting": {"300 K": [363, 171, 55, null], "600 K": [452, 261, 116, null], "900 K": [262, 331, 176, 90]}, "second": {"300 K": [346, 157, 48, null], "600 K": [434, 244, 101, null], "900 K": [288, 308, 155, 85]}, "third": {"300 K": [354, 164, 52, null], "600 K": [444, 254, 106, null], "900 K": [338, 321, 160, 78]}}, "conductivity_over_relaxation_time_1e18_per_ohm_m_s": {"300 K": [0.13, 1.3, 10, null], "600 K": [0.12, 1.2, 9.7, null], "900 K": [0.17, 1.0, 9.0, 61]}, "conductivity_over_relaxation_time_by_axis_1e18_per_ohm_m_s": {"best conducting": {"300 K": [0.18, 1.8, 16, null], "600 K": [0.18, 1.7, 15, null], "900 K": [0.26, 1.6, 14, 110]}, "second": {"300 K": [0.13, 1.3, 8.9, null], "600 K": [0.11, 1.1, 8.3, null], "900 K": [0.14, 0.91, 7.4, 46]}, "third": {"300 K": [0.075, 0.76, 6.0, null], "600 K": [0.07, 0.69, 5.7, null], "900 K": [0.093, 0.61, 5.1, 29]}}, "undoped_seebeck_coefficient_microvolt_per_K": {"300 K": 22, "600 K": -6, "900 K": -17}, "undoped_seebeck_coefficient_with_scattering_by_density_of_states_microvolt_per_K": {"300 K": 264, "600 K": 121, "900 K": 55}, "undoped_seebeck_coefficient_by_axis_microvolt_per_K": {"best conducting": {"300 K": -132, "600 K": -76, "900 K": -57}, "second": {"300 K": 106, "600 K": 0, "900 K": -31}, "third": {"300 K": 342, "600 K": 208, "900 K": 150}}, "undoped_conductivity_over_relaxation_time_1e18_per_ohm_m_s": {"300 K": 7.3e-06, "600 K": 0.0093, "900 K": 0.13}, "undoped_conductivity_over_relaxation_time_by_axis_1e18_per_ohm_m_s": {"best conducting": {"300 K": 1.1e-05, "600 K": 0.015, "900 K": 0.22}, "second": {"300 K": 6.6e-06, "600 K": 0.0081, "900 K": 0.11}, "third": {"300 K": 3.8e-06, "600 K": 0.0046, "900 K": 0.062}}, "undoped_carriers_of_each_sign_per_cm3": {"300 K": 30000000000000.0, "600 K": 3.9e+16, "900 K": 6.1e+17}, "fermi_level_below_the_valence_band_top_eV": {"300 K": [-0.04, 0.03, 0.2, null], "600 K": [-0.14, -0.01, 0.18, null], "900 K": [-0.25, -0.09, 0.14, 0.49]}, "conductivity_mass_in_electron_masses": {"300 K": [0.22, 0.22, 0.27, null], "600 K": [0.24, 0.24, 0.29, null], "900 K": [0.27, 0.27, 0.31, 0.46]}, "seebeck_mass_in_electron_masses": {"300 K": [0.34, 0.33, 0.38, null], "600 K": [0.35, 0.35, 0.43, null], "900 K": [0.41, 0.42, 0.52, 1.0]}, "highest_power_factor_over_relaxation_time_1e10_W_per_m_K2_s": {"300 K": 8.0, "600 K": 25, "900 K": 46}, "doping_at_that_power_factor_per_cm3": {"300 K": 8e+20, "600 K": 8e+20, "900 K": 9e+20}, "seebeck_coefficient_at_that_power_factor_microvolt_per_K": {"300 K": 39, "600 K": 68, "900 K": 91}, "with_a_coefficient_of_at_least_100_microvolt_per_K": {"highest_power_factor_over_relaxation_time_1e10_W_per_m_K2_s": {"300 K": 3.6, "600 K": 12, "900 K": 45}, "doping_at_that_power_factor_per_cm3": {"300 K": 1e+19, "600 K": 1e+20, "900 K": 7e+20}, "seebeck_coefficient_at_that_power_factor_microvolt_per_K": {"300 K": 143, "600 K": 101, "900 K": 101}}, "gap_of_these_bands_eV": 0.64}, "ground_state": {"method": "r²SCAN+rVV10", "program": "dft", "energy_above_hull_meV_per_atom": 30, "magnetic_order": "none"}, "notes_on_the_results": {"notes": ["The undoped crystal's own electrons and holes change the coefficient by 10 μV/K or more up to 10¹⁸ per cm³ at 900 K, and the second set's often at heavier doping and lower temperature too. Those values hang on the gap, and on giving electrons and holes the same relaxation time. r²SCAN usually makes a gap too narrow. HSE06 gives these bands a gap of 0.82 eV.", "The bands have a gap of 0.64 eV, against a gap of 0.66 eV without spin–orbit coupling.", "Within 0.3 eV of their top, the valence bands have maxima at the zone-boundary point k = (0.5, 0.5, −0.5) (2 valleys). Here k is in the reciprocal axes of the conventional cell. Valleys with a barrier of under 15 meV between them count as one. Where two bands cross, the interpolation can make the crossing look like a valley.", "The sums count the calculated bands' states within 1.2 eV of the band edges, with BoltzTraP2's limit on the Fermi function's argument (fd._FD_XMAX) set to 60. For the second set, our script finds the mean squared velocity at each energy in bins of 0.005 meV, on up to eight randomly shifted k-meshes.", "BoltzTraP2 interpolated the bands from 442 k-points that symmetry leaves distinct, and misses further points near the edges by about 1 meV. As a check, the sums were repeated with those further points in the interpolation, with other random shifts. That changes the given tables of Seebeck coefficients and conductivities by 1% or less, with a coefficient's size taken as at least 86 μV/K and at most 500.", "The undoped values hang on the gap, and the coefficient above all on the assumption that electrons and holes have the same relaxation time. At 600 and 900 K the two sets disagree even in its sign, so the bands alone don't settle it. At 300 and 600 K they hold only for a perfect crystal, since a real one's defects can outnumber so few carriers.", "A null Seebeck coefficient at one doping is where the Fermi level would lie over 0.5 eV beyond the gap, which wasn't calculated.", "The highest power factor is sought among the dopings of 10¹⁷ to 10²¹ per cm³ that give the coefficient the carriers' own sign, and leave the Fermi level within 0.5 eV of the gap. At 300, 600 and 900 K its coefficient is under 100 μV/K in size, so the carriers' own conduction of heat would leave a poor thermoelectric.", "The remaining notes are on the crystal's structure and ground state.", "The crystal lies 30 meV per atom above another structure of this formula, one built by analogy with a form of BaSnS₂, in space group P2_1/c.", "At its size, the gap in r²SCAN+rVV10 is typically 20 to 40% too narrow, by our tests, and can be under half the real one."]}, "run_times": {"this_property": ["r²SCAN single point, 2 runs (4 atoms): 7 s (96 k-points) and 14 s (405 k-points) on 4 vCPUs (AMD EPYC).", "r²SCAN single point with band energies, 2 runs (4 atoms, 256 k-points): 12 s (bands at 38 k-points) and 17 s (bands at 309 k-points) on 4 vCPUs (AMD EPYC).", "r²SCAN+SOC single point with band energies, 3 runs (4 atoms, 192 k-points): from 15 s (bands at 115 k-points) to 15 s (bands at 170 k-points) on 16 vCPUs (Intel Xeon), summing to 45 s.", "BoltzTraP2, band interpolation and Boltzmann transport, 2 runs (4 atoms, 6 bands): 15 s (442 irreducible k-points) and 15 s (462 irreducible k-points) on 4 vCPUs (AMD EPYC).", "BoltzTraP2, band interpolation and search for valleys (4 atoms, 6 bands, 442 irreducible k-points): 7 s on 4 vCPUs (AMD EPYC).", "Together these used 18 vCPU-minutes."]}}